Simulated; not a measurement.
{"formula": "La2AlGe6", "space_group": "C2/m", "property": "orbital make-up of the electronic states", "method": {"name": "r²SCAN, with Löwdin's projections of the states", "program": "our DFT code", "known_error": "In our tests on 61 crystals, our DFT code and VASP agreed within 0.05 eV on a centre and 1 point on a share nine times in ten, but another choice of orbitals often changes a share by 10 to 60% of itself, and typically moves a centre by 0.1 eV, or by 0.3 for an early metal's d and 0.7 for a metal's p."}, "notes": ["Our DFT code projects the states on free atoms' orbitals, made orthogonal by Löwdin's method, and our own script averages over energy, so counts and shares are approximate.", "A shell's centre is the mean energy of the middle 80% of its filled states, over all its element's atoms, and its marks are the means around their 10% and 90% points. Its count includes its share of the bonds, so a formally empty shell has one too.", "Energies are from the Fermi level, and states are counted down to −12 eV, or −17 for La 5d, Al 3p, Ge 4s and Ge 4p. A shell may have gaps between its marks, so its centre is a mean and needn't be a level. Weight in a distant band can pull a mark far out, and the centre too.", "Densities of states are of both spins, and are converged to about 5%, except beside narrow peaks and in dips. Those at the Fermi level are averaged over about 0.1 eV, so beside a steep edge they take in its tail.", "The rest of the states lies in shells that aren't named, such as most elements' outer s, or in no orbital, as between the atoms. Most metals' empty p shells aren't projected on, so their neighbours' counts and shares take in part of that weight.", "The d shell of La is wide enough to take in part of the neighbours' states, so its weight in the filled states and at the Fermi level can be too high.", "The f shell of La is empty in the free atom, so its count is mixed in from other states, and its weight in the filled states and at the Fermi level depends much on the projection."], "values": {"filled_shells": {"La 5d": {"electrons_per_atom": 2.2, "centre_eV": -2.86, "lower_mark_eV": -8.5, "upper_mark_eV": -0.6}, "La 4f": {"electrons_per_atom": 0.2, "centre_eV": -1.79, "lower_mark_eV": -5.6, "upper_mark_eV": -0.2}, "Al 3p": {"electrons_per_atom": 1.9, "centre_eV": -4.77, "lower_mark_eV": -10.3, "upper_mark_eV": -1.7}, "Ge 4s": {"electrons_per_atom": 1.3, "centre_eV": -8.78, "lower_mark_eV": -11.5, "upper_mark_eV": -4.3}, "Ge 4p": {"electrons_per_atom": 2.7, "centre_eV": -3.31, "lower_mark_eV": -8.1, "upper_mark_eV": -1.2}}, "states_at_the_fermi_level_per_eV_per_atom": 0.26, "mean_states_per_eV_per_atom_in_ranges_from_the_fermi_level": {"−1.5 to 0 eV": 0.28, "−0.3 to 0 eV": 0.29, "0 to 0.3 eV": 0.26, "0 to 1.5 eV": 0.52}, "shares_at_the_fermi_level_percent": {"Ge 4p": 38, "La 5d": 34, "Ge 4s": 12, "La 4f": 7, "Al 3p": 3, "the rest": 6}, "states_at_the_fermi_level_per_eV_per_atom_of_its_element": {"La 5d": 0.39, "La 4f": 0.082, "Al 3p": 0.077, "Ge 4s": 0.045, "Ge 4p": 0.15}}, "structure": {"cell": {"a": 8.398, "b": 8.853, "c": 10.873, "beta": 101.34}, "sites": [["La", "8j", 0.085, 0.2481, 0.3349], ["Al", "4i", 0.2004, 0, 0.8066], ["Ge", "4i", 0.0698, 0, 0.1115], ["Ge", "4i", 0.146, 0, 0.5647], ["Ge", "4i", 0.3614, 0, 0.4225], ["Ge", "4i", 0.488, 0, 0.1121], ["Ge", "8j", 0.2207, 0.2884, 0.8881]], "relaxed_in": "r²SCAN", "starting_structure": "a calculated one from the Alexandria database"}, "ground_state": {"method": "r²SCAN", "program": "our DFT code", "energy_above_hull_meV_per_atom": 5, "magnetic_order": "none"}, "notes_on_the_results": {"notes": ["Within 1.5 eV of the Fermi level the density of states, per eV and atom and averaged over about 0.1 eV, is highest (0.79) at the upper end of that range. Within 1.5 eV of the Fermi level it is lowest (0.17) at −0.75 eV."]}, "run_times": {"this_property": ["Our DFT code, r²SCAN single point with density of states (18 atoms, 144 k-points, 847-point k-mesh for the density of states): 79 s on 16 vCPUs (AMD EPYC)."]}}